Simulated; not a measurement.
{"material": "amorphous Fe₅₇Co₃₀Ta₁₃", "nominal_atomic_percent": {"Co": 30.0, "Fe": 57.0, "Ta": 13.0}, "how_its_cells_were_made": "The learned potential PET-OMat-S 1.0 cooled 4 melts of about 100 atoms (starting temperature 1900 to 2000 K) at 45 to 140 K/ps, with its pressure corrected to DFT's, to 45% of their starting temperature, and then to 300 K in a few ps. VASP, in r²SCAN at one k-point, with collinear spin from a ferromagnetic start, then relaxed each glass's atoms and volume at 0 K. So fast a quench leaves more disorder than a real glass has, and the composition may really crystallise or unmix.", "cell": "Number 1 of 4. One cell's values scatter about the glass's.", "atoms_in_the_cell": {"Co": 29, "Fe": 56, "Ta": 13}, "structure": {"method": "A learned potential's quench, relaxed in r²SCAN by VASP.", "cubic_cell_side_angstrom": 10.697, "positions_angstrom": {"Co": [[8.08, 5.65, 4.81], [1.67, 1.59, 2.96], [9.88, 1.82, 4.44], [8.07, 1.43, 8.75], [6.96, 1.51, 0.35], [4.82, 9.96, 4.86], [2.74, 4.24, 9.78], [5.0, 3.64, 9.66], [3.11, 7.78, 4.33], [8.45, 9.83, 7.28], [2.04, 7.17, 6.71], [4.11, 4.47, 1.2], [9.88, 4.6, 3.53], [3.89, 7.69, 8.2], [0.98, 2.27, 6.7], [3.33, 2.39, 8.36], [5.77, 8.97, 7.33], [4.38, 0.8, 6.82], [9.8, 3.15, 8.16], [7.32, 3.6, 8.97], [0.1, 5.9, 5.44], [2.06, 0.45, 7.56], [4.22, 8.99, 2.44], [3.8, 6.03, 3.14], [3.01, 1.23, 5.03], [1.39, 3.63, 1.14], [8.12, 3.64, 1.74], [9.18, 7.66, 5.97], [2.43, 0.27, 9.91]], "Fe": [[4.45, 6.02, 10.0], [9.04, 0.01, 0.48], [9.37, 1.22, 6.66], [9.49, 9.83, 5.04], [2.27, 5.92, 0.85], [0.88, 0.34, 5.26], [10.64, 7.02, 7.84], [0.67, 9.58, 0.26], [1.33, 5.68, 3.27], [5.49, 3.01, 7.39], [2.98, 9.38, 6.34], [7.07, 6.97, 10.56], [0.58, 7.3, 10.43], [1.22, 3.46, 4.61], [2.77, 5.44, 5.25], [6.62, 0.67, 6.98], [6.62, 8.84, 1.33], [1.37, 7.96, 2.19], [4.98, 10.6, 0.61], [5.41, 1.37, 9.25], [5.19, 6.76, 1.41], [3.81, 5.11, 7.64], [4.17, 10.07, 8.73], [5.79, 2.48, 2.1], [0.86, 8.25, 4.85], [7.62, 3.03, 6.44], [1.22, 2.47, 9.32], [9.79, 8.79, 9.2], [3.34, 3.2, 6.13], [1.25, 4.63, 7.17], [9.83, 3.73, 5.78], [5.5, 2.04, 4.84], [6.23, 10.55, 3.0], [10.31, 2.67, 2.37], [5.89, 4.73, 3.08], [6.41, 4.63, 0.46], [8.19, 9.07, 3.16], [2.47, 10.44, 1.55], [1.71, 8.91, 8.7], [10.38, 5.57, 1.41], [4.09, 0.9, 2.92], [8.24, 1.2, 2.42], [0.73, 1.26, 0.7], [7.05, 9.27, 5.33], [4.52, 7.22, 6.08], [8.59, 5.29, 10.17], [2.17, 6.41, 8.97], [5.47, 8.25, 9.74], [7.65, 0.81, 4.8], [6.22, 5.71, 8.4], [0.24, 9.37, 6.93], [7.78, 3.31, 3.99], [7.96, 7.59, 8.42], [6.92, 7.11, 6.3], [2.45, 9.92, 3.83], [9.85, 7.26, 3.48]], "Ta": [[3.16, 8.36, 0.11], [9.35, 2.65, 10.63], [7.22, 9.94, 9.52], [5.65, 4.82, 5.53], [5.89, 7.56, 3.8], [3.51, 3.47, 3.41], [10.47, 0.44, 8.93], [7.83, 6.08, 2.25], [0.3, 4.89, 9.65], [10.62, 10.29, 2.74], [8.72, 5.35, 7.36], [3.41, 2.12, 0.59], [9.24, 8.16, 0.91]]}}, "density": {"method": "The volume that VASP's r²SCAN gave after the learned potential's quench.", "known_error": "Against 31 measured amorphous metals it was 3% high on average, and its root-mean-square error in a change was 9%.", "g_per_cm3": 9.75}}